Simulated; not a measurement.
{"formula": "Au2ZrTe3", "space_group": "C2/m", "property": "Mössbauer parameters", "of": {"nucleus": "197Au"}, "method": {"name": "r²SCAN+rVV10", "program": "dft", "known_error": "Those of linear gold(I) were 11 to 38% too small, and those of square-planar gold(III) up to 1.9 mm/s off, most of all where the measured one is near zero."}, "notes": ["Spin–orbit coupling is left out, which can move the gradients at and beside Au and Te. In our tests it moved some heavy elements' by next to nothing, and Bi's in Bi₂Se₃ by over half.", "The remaining notes are on the crystal's structure and ground state.", "Without spin–orbit coupling, a narrow gap in r²SCAN+rVV10 of a compound of Sb, Te, Hg or Tl can be too wide as well as too narrow."], "values": {"sites": {"Au1": {"isomer_shift_mm_per_s": null, "quadrupole_splitting_mm_per_s": 1.87, "Vzz_1e21_V_per_m2": 17.0, "asymmetry": 0.5, "Vzz_axis": "towards a neighbouring Te"}, "Au2": {"isomer_shift_mm_per_s": null, "quadrupole_splitting_mm_per_s": -2.52, "Vzz_1e21_V_per_m2": -23.6, "asymmetry": 0.15, "Vzz_axis": "at 24° to its shortest bond (to Te)"}}}, "structure": {"cell": {"a": 20.698, "b": 4.2, "c": 7.523, "beta": 96.21}, "sites": [["Au", "4i", 0.0491, 0, 0.1515], ["Au", "4i", 0.296, 0, 0.5453], ["Zr", "4i", 0.354, 0, 0.9363], ["Te", "4i", 0.0923, 0, 0.8212], ["Te", "4i", 0.246, 0, 0.1948], ["Te", "4i", 0.4244, 0, 0.6238]], "relaxed_in": "r²SCAN+rVV10", "starting_structure": "a guess, made by putting other elements into another crystal's structure, and relaxing or resizing it with learned potentials"}, "ground_state": {"method": "r²SCAN+rVV10", "program": "dft", "energy_above_hull_meV_per_atom": 26, "magnetic_order": "none"}, "notes_on_the_results": {"notes": ["The parameters are for atoms at rest. Velocities are for the γ ray of 77.3 keV. The splitting has the sign of eQVzz, for the ground level's tabulated quadrupole moment Q of +547 mb (Stone, IAEA, INDC(NDS)-0833, 2021). A site's number counts its element's sites in the structure's order.", "At Au1 the isomer shift comes out as +0.80 mm/s.", "At Au2 the isomer shift comes out as +0.24 mm/s.", "By Löwdin's projections in the DFT code, Au1's d orbitals hold 9.68 electrons, and dxy + dx²−y² − (dxz + dyz)/2 − dz² is +0.02, with z along the axis of Vzz; Au2's d orbitals hold 9.75 electrons, and dxy + dx²−y² − (dxz + dyz)/2 − dz² is +0.06, with z along the axis of Vzz. These counts move charge from anions to cations, so they compare only between sites with like neighbours, and to about 0.03 electron. A positive imbalance makes Vzz more positive, but uneven p orbitals, which aren't counted, often outweigh it.", "The isomer shift is against a source in Pt, from the density at the nucleus by a straight line that is fitted to the measured shifts of 12 sites. It misses those by nearly a fifth of their range, so the shift isn't given as a value."]}, "run_times": {"this_property": ["r²SCAN+rVV10 single point with electric field gradients (12 atoms, 135 k-points): 51 s on 4 vCPUs (Intel Xeon).", "r²SCAN+rVV10 single point (12 atoms, 135 k-points): 21 s on 16 vCPUs (AMD EPYC).", "Together these used 9.0 vCPU-minutes."]}}